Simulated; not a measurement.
{"material": "amorphous Dy₀.₉Zr₀.₁O₁.₅₅ on GaN", "family": "amorphous insulators on GaN and silicon carbide", "design": {"channel": "GaN", "host": "Dy", "guest": "Zr", "share": 0.1, "nitrogen": 0}, "what": "one periodic stack of amorphous Dy₀.₉Zr₀.₁O₁.₅₅ and GaN(0001), with two interfaces", "formula": "Dy36Ga120Zr4H18N120O71", "method": "Quenched from the melt with the learned potential PET-MAD, and partly relaxed in r²SCAN (our DFT code) with the channel's inner planes held. The barriers use this stack's line-up, HSE06 edges for the channel, and dielectric-dependent PBE0 edges for the vibrating glass. The channel is two mirrored halves, whose backs are capped with hydrogen and face each other across a gap.", "check_against_measurements": {"summary": "Barriers for holes were compared with 18 photoemission values from three groups, mostly of simple oxides on GaN. A change of insulator within one group's values was 0.63 eV off, against 1.03 eV for predicting no change, but among the metal oxides alone it was hardly better than predicting no change. Barriers for electrons failed the same check (1.6 eV off, no better than no change), and oxynitrides, the interface's own dipole and the other properties are unchecked.", "properties": {"barrier for holes": {"bar": "missed, with an error in a change of 0.63 eV, where 0.5 was allowed and predicting no change gives 1.03", "least_change_taken_as_resolved": "0.65 eV"}}, "failed": {"barrier for electrons": "an error in a change of 1.63 eV, against a bar of 0.50 and 1.60 for predicting no change"}}, "known_limit": "Against 12 measured cases on GaN and SiC, ten of this method's conduction edges were within about 0.8 eV, as often high as low. MgO's was about 3 eV too low, and that of an oxide of Al and Ti 1.5 eV too high. So a change in the barrier for electrons between insulators was no better than predicting none. Where our DFT code holds a lanthanide's 4f shell in the core, it uses pslibrary's PAW files with an added f projector. That projector was set by agreement with VASP, so a repeat in VASP isn't wholly independent.", "caveats": ["The learned potential treated Dy as Y. DFT has Dy with its 4f shell in the core, so the edges leave out any 4f levels.", "By our own rule, a cell is partly crystallised if its cations' strongest Bragg peak is over half a perfect crystal's. Glassy ones have 0.15 to 0.4 of it, and some lie between.", "The hybrid's gaps of these glasses can miss those of real films by about 2 eV either way. Silica's is 9.9 eV against a measured 8.9 (Afanas'ev and Stesmans, 2000), and MgO's barriers on GaN are 2.3 eV for holes and 0.1 for electrons, against a measured 1.2 and 2.8 (Supardan and colleagues, 2019)."], "quench_ps": 13.8, "partly_crystallised": false, "strongest_bragg_peak_of_the_cations": 0.36, "barriers_ev": {"electrons": 0.691, "holes": 1.495}, "r2scan_gap_at_one_k_point_ev": 2.423, "largest_force_left_ev_angstrom": 0.079, "structure_from_learned_potential": {"lattice_angstrom": [[9.567, 5.524, 0.0], [-9.567, 5.524, 0.0], [0.0, 0.0, 45.754]], "sites_fractional": [["Ga", 0.9984, 0.5008, 0.6148], ["Ga", 0.1693, 0.8347, 0.6139], ["Ga", 0.9997, 0.9972, 0.6148], ["Ga", 0.1691, 0.3346, 0.6141], ["Ga", 0.3312, 0.6662, 0.6103], ["Ga", 0.3363, 0.168, 0.6139], ["Ga", 0.503, 0.5033, 0.6133], ["Ga", 0.6709, 0.838, 0.6123], ["Ga", 0.5008, 0.0008, 0.6142], ["Ga", 0.6671, 0.3327, 0.6135], ["Ga", 0.8337, 0.6654, 0.6126], ["Ga", 0.8377, 0.1685, 0.6149], ["N", 0.1627, 0.6658, 0.5989], ["N", 0.3353, 0.0014, 0.5994], ["N", 0.1672, 0.1668, 0.6005], ["N", 0.3343, 0.4986, 0.5989], ["N", 0.501, 0.8346, 0.5992], ["N", 0.5019, 0.3359, 0.5997], ["N", 0.6687, 0.6688, 0.5991], ["N", 0.8388, 0.0042, 0.5991], ["N", 0.6691, 0.1667, 0.6001], ["N", 0.8325, 0.4986, 0.5991], ["N", 0.001, 0.8324, 0.5996], ["N", 0.0035, 0.3363, 0.6004], ["Ga", 0.165, 0.6663, 0.5564], ["Ga", 0.3336, 0.0001, 0.5568], ["Ga", 0.1665, 0.1665, 0.5573], ["Ga", 0.3333, 0.499, 0.5563], ["Ga", 0.5006, 0.8342, 0.5564], ["Ga", 0.5003, 0.3336, 0.5568], ["Ga", 0.667, 0.6669, 0.5565], ["Ga", 0.8349, 0.0012, 0.5567], ["Ga", 0.6672, 0.1666, 0.5571], ["Ga", 0.8334, 0.4997, 0.5566], ["Ga", 0.0003, 0.8335, 0.5569], ["Ga", 0.0005, 0.3338, 0.5573], ["N", 0.0, 0.5, 0.5425], ["N", 0.1667, 0.8333, 0.5425], ["N", 0.0, 0.0, 0.5425], ["N", 0.1667, 0.3333, 0.5425], ["N", 0.3333, 0.6667, 0.5425], ["N", 0.3333, 0.1667, 0.5425], ["N", 0.5, 0.5, 0.5425], ["N", 0.6667, 0.8333, 0.5425], ["N", 0.5, 0.0, 0.5425], ["N", 0.6667, 0.3333, 0.5425], ["N", 0.8333, 0.6667, 0.5425], ["N", 0.8333, 0.1667, 0.5425], ["Ga", 0.0, 0.5, 0.4997], ["Ga", 0.1667, 0.8333, 0.4997], ["Ga", 0.0, 0.0, 0.4997], ["Ga", 0.1667, 0.3333, 0.4997], ["Ga", 0.3333, 0.6667, 0.4997], ["Ga", 0.3333, 0.1667, 0.4997], ["Ga", 0.5, 0.5, 0.4997], ["Ga", 0.6667, 0.8333, 0.4997], ["Ga", 0.5, 0.0, 0.4997], ["Ga", 0.6667, 0.3333, 0.4997], ["Ga", 0.8333, 0.6667, 0.4997], ["Ga", 0.8333, 0.1667, 0.4997], ["N", 0.1667, 0.6667, 0.4857], ["N", 0.3333, 1.0, 0.4857], ["N", 0.1667, 0.1667, 0.4857], ["N", 0.3333, 0.5, 0.4857], ["N", 0.5, 0.8333, 0.4857], ["N", 0.5, 0.3333, 0.4857], ["N", 0.6667, 0.6667, 0.4857], ["N", 0.8333, 1.0, 0.4857], ["N", 0.6667, 0.1667, 0.4857], ["N", 0.8333, 0.5, 0.4857], ["N", 0.0, 0.8333, 0.4857], ["N", 1.0, 0.3333, 0.4857], ["Ga", 0.1667, 0.6667, 0.4429], ["Ga", 0.3333, 1.0, 0.4429], ["Ga", 0.1667, 0.1667, 0.4429], ["Ga", 0.3333, 0.5, 0.4429], ["Ga", 0.5, 0.8333, 0.4429], ["Ga", 0.5, 0.3333, 0.4429], ["Ga", 0.6667, 0.6667, 0.4429], ["Ga", 0.8333, 1.0, 0.4429], ["Ga", 0.6667, 0.1667, 0.4429], ["Ga", 0.8333, 0.5, 0.4429], ["Ga", 0.0, 0.8333, 0.4429], ["Ga", 1.0, 0.3333, 0.4429], ["N", 0.0, 0.5, 0.429], ["N", 0.1667, 0.8333, 0.429], ["N", 0.0, 0.0, 0.429], ["N", 0.1667, 0.3333, 0.429], ["N", 0.3333, 0.6667, 0.429], ["N", 0.3333, 0.1667, 0.429], ["N", 0.5, 0.5, 0.429], ["N", 0.6667, 0.8333, 0.429], ["N", 0.5, 0.0, 0.429], ["N", 0.6667, 0.3333, 0.429], ["N", 0.8333, 0.6667, 0.429], ["N", 0.8333, 0.1667, 0.429], ["Ga", 0.0, 0.5, 0.3862], ["Ga", 0.1667, 0.8333, 0.3862], ["Ga", 0.0, 0.0, 0.3862], ["Ga", 0.1667, 0.3333, 0.3862], ["Ga", 0.3333, 0.6667, 0.3862], ["Ga", 0.3333, 0.1667, 0.3862], ["Ga", 0.5, 0.5, 0.3862], ["Ga", 0.6667, 0.8333, 0.3862], ["Ga", 0.5, 0.0, 0.3862], ["Ga", 0.6667, 0.3333, 0.3862], ["Ga", 0.8333, 0.6667, 0.3862], ["Ga", 0.8333, 0.1667, 0.3862], ["N", 0.1667, 0.6667, 0.3722], ["N", 0.3333, 1.0, 0.3722], ["N", 0.1667, 0.1667, 0.3722], ["N", 0.3333, 0.5, 0.3722], ["N", 0.5, 0.8333, 0.3722], ["N", 0.5, 0.3333, 0.3722], ["N", 0.6667, 0.6667, 0.3722], ["N", 0.8333, 1.0, 0.3722], ["N", 0.6667, 0.1667, 0.3722], ["N", 0.8333, 0.5, 0.3722], ["N", 0.0, 0.8333, 0.3722], ["N", 1.0, 0.3333, 0.3722], ["H", 0.3333, 1.0, 0.3499], ["H", 0.1667, 0.1667, 0.3499], ["H", 0.3333, 0.5, 0.3499], ["H", 0.5, 0.8333, 0.3499], ["H", 0.6667, 0.6667, 0.3499], ["H", 0.6667, 0.1667, 0.3499], ["H", 0.8333, 0.5, 0.3499], ["H", 0.0, 0.8333, 0.3499], ["H", 1.0, 0.3333, 0.3499], ["Ga", 0.0004, 0.5081, 0.9996], ["Ga", 0.1622, 0.8322, 0.9996], ["Ga", 0.0002, 0.9929, 0.9974], ["Ga", 0.1609, 0.329, 0.0004], ["Ga", 0.3335, 0.664, 0.999], ["Ga", 0.3303, 0.1636, 0.9999], ["Ga", 0.492, 0.4969, 0.9988], ["Ga", 0.6651, 0.8371, 0.0004], ["Ga", 0.4912, 0.9916, 0.001], ["Ga", 0.6685, 0.329, 0.9998], ["Ga", 0.8175, 0.6587, 0.0005], ["Ga", 0.8304, 0.1653, 0.9996], ["N", 0.1687, 0.6687, 0.0136], ["N", 0.3275, 0.9978, 0.0145], ["N", 0.1628, 0.1617, 0.0135], ["N", 0.3277, 0.4954, 0.014], ["N", 0.4966, 0.8285, 0.015], ["N", 0.5003, 0.3328, 0.0125], ["N", 0.6554, 0.6649, 0.0143], ["N", 0.8373, 0.0016, 0.013], ["N", 0.6621, 0.1603, 0.0138], ["N", 0.8296, 0.4981, 0.0142], ["N", 0.9912, 0.8254, 0.0133], ["N", 0.9949, 0.3357, 0.0132], ["Ga", 0.1675, 0.6672, 0.0563], ["Ga", 0.3325, 0.9997, 0.0568], ["Ga", 0.1659, 0.1655, 0.0563], ["Ga", 0.3331, 0.4999, 0.0565], ["Ga", 0.4995, 0.8322, 0.057], ["Ga", 0.5002, 0.3337, 0.056], ["Ga", 0.6648, 0.6663, 0.0567], ["Ga", 0.8347, 0.0004, 0.0561], ["Ga", 0.6663, 0.1658, 0.0566], ["Ga", 0.8332, 0.4999, 0.0567], ["Ga", 0.999, 0.8327, 0.0562], ["Ga", 0.9992, 0.3339, 0.0563], ["N", 0.0, 0.5, 0.0708], ["N", 0.1667, 0.8333, 0.0708], ["N", 0.0, 0.0, 0.0708], ["N", 0.1667, 0.3333, 0.0708], ["N", 0.3333, 0.6667, 0.0708], ["N", 0.3333, 0.1667, 0.0708], ["N", 0.5, 0.5, 0.0708], ["N", 0.6667, 0.8333, 0.0708], ["N", 0.5, 0.0, 0.0708], ["N", 0.6667, 0.3333, 0.0708], ["N", 0.8333, 0.6667, 0.0708], ["N", 0.8333, 0.1667, 0.0708], ["Ga", 0.0, 0.5, 0.1135], ["Ga", 0.1667, 0.8333, 0.1135], ["Ga", 0.0, 0.0, 0.1135], ["Ga", 0.1667, 0.3333, 0.1135], ["Ga", 0.3333, 0.6667, 0.1135], ["Ga", 0.3333, 0.1667, 0.1135], ["Ga", 0.5, 0.5, 0.1135], ["Ga", 0.6667, 0.8333, 0.1135], ["Ga", 0.5, 0.0, 0.1135], ["Ga", 0.6667, 0.3333, 0.1135], ["Ga", 0.8333, 0.6667, 0.1135], ["Ga", 0.8333, 0.1667, 0.1135], ["N", 0.1667, 0.6667, 0.1275], ["N", 0.3333, 1.0, 0.1275], ["N", 0.1667, 0.1667, 0.1275], ["N", 0.3333, 0.5, 0.1275], ["N", 0.5, 0.8333, 0.1275], ["N", 0.5, 0.3333, 0.1275], ["N", 0.6667, 0.6667, 0.1275], ["N", 0.8333, 1.0, 0.1275], ["N", 0.6667, 0.1667, 0.1275], ["N", 0.8333, 0.5, 0.1275], ["N", 0.0, 0.8333, 0.1275], ["N", 1.0, 0.3333, 0.1275], ["Ga", 0.1667, 0.6667, 0.1703], ["Ga", 0.3333, 1.0, 0.1703], ["Ga", 0.1667, 0.1667, 0.1703], ["Ga", 0.3333, 0.5, 0.1703], ["Ga", 0.5, 0.8333, 0.1703], ["Ga", 0.5, 0.3333, 0.1703], ["Ga", 0.6667, 0.6667, 0.1703], ["Ga", 0.8333, 1.0, 0.1703], ["Ga", 0.6667, 0.1667, 0.1703], ["Ga", 0.8333, 0.5, 0.1703], ["Ga", 0.0, 0.8333, 0.1703], ["Ga", 1.0, 0.3333, 0.1703], ["N", 0.0, 0.5, 0.1843], ["N", 0.1667, 0.8333, 0.1843], ["N", 0.0, 0.0, 0.1843], ["N", 0.1667, 0.3333, 0.1843], ["N", 0.3333, 0.6667, 0.1843], ["N", 0.3333, 0.1667, 0.1843], ["N", 0.5, 0.5, 0.1843], ["N", 0.6667, 0.8333, 0.1843], ["N", 0.5, 0.0, 0.1843], ["N", 0.6667, 0.3333, 0.1843], ["N", 0.8333, 0.6667, 0.1843], ["N", 0.8333, 0.1667, 0.1843], ["Ga", 0.0, 0.5, 0.2271], ["Ga", 0.1667, 0.8333, 0.2271], ["Ga", 0.0, 0.0, 0.2271], ["Ga", 0.1667, 0.3333, 0.2271], ["Ga", 0.3333, 0.6667, 0.2271], ["Ga", 0.3333, 0.1667, 0.2271], ["Ga", 0.5, 0.5, 0.2271], ["Ga", 0.6667, 0.8333, 0.2271], ["Ga", 0.5, 0.0, 0.2271], ["Ga", 0.6667, 0.3333, 0.2271], ["Ga", 0.8333, 0.6667, 0.2271], ["Ga", 0.8333, 0.1667, 0.2271], ["N", 0.1667, 0.6667, 0.241], ["N", 0.3333, 1.0, 0.241], ["N", 0.1667, 0.1667, 0.241], ["N", 0.3333, 0.5, 0.241], ["N", 0.5, 0.8333, 0.241], ["N", 0.5, 0.3333, 0.241], ["N", 0.6667, 0.6667, 0.241], ["N", 0.8333, 1.0, 0.241], ["N", 0.6667, 0.1667, 0.241], ["N", 0.8333, 0.5, 0.241], ["N", 0.0, 0.8333, 0.241], ["N", 1.0, 0.3333, 0.241], ["H", 0.3333, 1.0, 0.2633], ["H", 0.1667, 0.1667, 0.2633], ["H", 0.3333, 0.5, 0.2633], ["H", 0.5, 0.8333, 0.2633], ["H", 0.6667, 0.6667, 0.2633], ["H", 0.6667, 0.1667, 0.2633], ["H", 0.8333, 0.5, 0.2633], ["H", 0.0, 0.8333, 0.2633], ["H", 1.0, 0.3333, 0.2633], ["O", 0.6743, 0.6722, 0.772], ["Dy", 0.9165, 0.6859, 0.7945], ["O", 0.5003, 0.0072, 0.7107], ["Dy", 0.0014, 0.3367, 0.6858], ["O", 0.8185, 0.0878, 0.7731], ["Dy", 0.4976, 0.1822, 0.6856], ["O", 0.3367, 0.4991, 0.7724], ["O", 0.7187, 0.8793, 0.7186], ["O", 0.8253, 0.1651, 0.9579], ["O", 0.1678, 0.1706, 0.9009], ["O", 0.9514, 0.8975, 0.7905], ["O", 0.1564, 0.7899, 0.7136], ["Dy", 0.9197, 0.0517, 0.7358], ["O", 0.6286, 0.7554, 0.8388], ["O", 0.1784, 0.8328, 0.6541], ["O", 0.3904, 0.0059, 0.7792], ["Dy", 0.0555, 0.6189, 0.8707], ["Dy", 0.6814, 0.0065, 0.6818], ["O", 0.4144, 0.0043, 0.9101], ["O", 0.3304, 0.1618, 0.7162], ["O", 0.3316, 0.6488, 0.9584], ["Zr", 0.1314, 0.6202, 0.7387], ["O", 0.0504, 0.4576, 0.7684], ["O", 0.1104, 0.249, 0.7159], ["O", 0.0143, 0.983, 0.655], ["Dy", 0.5071, 0.566, 0.8054], ["O", 0.018, 0.9837, 0.956], ["O", 0.5153, 0.2975, 0.8912], ["Dy", 0.9828, 0.2377, 0.8657], ["O", 0.4682, 0.4817, 0.9572], ["O", 0.8231, 0.1745, 0.7156], ["O", 0.5054, 0.3824, 0.7705], ["O", 0.6639, 0.3344, 0.6545], ["Zr", 0.6629, 0.5067, 0.7424], ["Dy", 0.332, 0.8166, 0.6825], ["Zr", 0.3447, 0.5326, 0.6769], ["O", 0.4675, 0.9526, 0.9624], ["O", 0.5738, 0.8215, 0.9017], ["Dy", 0.4997, 0.6995, 0.7418], ["O", 0.0481, 0.9676, 0.7162], ["Dy", 0.6692, 0.7014, 0.6816], ["Dy", 0.2926, 0.7952, 0.9326], ["O", 0.3069, 0.115, 0.8399], ["O", 0.6721, 0.8597, 0.9601], ["O", 0.8249, 0.0759, 0.8985], ["O", 0.9669, 0.4853, 0.6551], ["Dy", 0.8406, 0.3287, 0.751], ["O", 0.2401, 0.6354, 0.8973], ["Dy", 0.6329, 0.0004, 0.9328], ["Dy", 0.3454, 0.3135, 0.868], ["Dy", 0.1513, 0.4328, 0.8068], ["O", 0.6618, 0.3588, 0.7134], ["O", 0.6816, 0.3192, 0.9588], ["Dy", 0.7004, 0.4268, 0.86], ["O", 0.6494, 0.2211, 0.7734], ["O", 0.8271, 0.6532, 0.6538], ["O", 0.9055, 0.0279, 0.8402], ["Dy", 0.5145, 0.3263, 0.9383], ["O", 0.0185, 0.4279, 0.8442], ["O", 0.5476, 0.8424, 0.7832], ["O", 0.1516, 0.8351, 0.9591], ["O", 0.5039, 0.5307, 0.6539], ["Dy", 0.4183, 0.6967, 0.8671], ["O", 0.7643, 0.6363, 0.9615], ["O", 0.8669, 0.5025, 0.8993], ["O", 0.1672, 0.2801, 0.8361], ["O", 0.6959, 0.8593, 0.6518], ["O", 0.3463, 0.1767, 0.6541], ["Dy", 0.0115, 0.8138, 0.6822], ["O", 0.8497, 0.1733, 0.6552], ["Dy", 0.4411, 0.0578, 0.8647], ["O", 0.4122, 0.5093, 0.8936], ["O", 0.2069, 0.1441, 0.7746], ["Dy", 0.2135, 0.9718, 0.7468], ["Dy", 0.1125, 0.0729, 0.8173], ["O", 0.9981, 0.5429, 0.9593], ["Dy", 0.2554, 0.4735, 0.9279], ["O", 0.124, 0.7496, 0.7768], ["Dy", 0.9372, 0.6973, 0.9325], ["Dy", 0.7706, 0.8758, 0.8752], ["Dy", 0.8777, 0.3679, 0.9342], ["Dy", 0.7597, 0.9063, 0.8015], ["O", 0.6215, 0.223, 0.8409], ["O", 0.2091, 0.5402, 0.7063], ["O", 0.3397, 0.1633, 0.9593], ["Dy", 0.3079, 0.3249, 0.7448], ["O", 0.3052, 0.6484, 0.6501], ["O", 0.9453, 0.4766, 0.7127], ["O", 0.4796, 0.7325, 0.6933], ["O", 0.3322, 0.6063, 0.8239], ["O", 0.8026, 0.6394, 0.7079], ["Zr", 0.8096, 0.4833, 0.6805], ["Dy", 0.1737, 0.1491, 0.6812], ["Dy", 0.2042, 0.0179, 0.9267], ["O", 0.1824, 0.3436, 0.6567], ["O", 0.4898, 0.5157, 0.7167], ["Dy", 0.9926, 0.1428, 0.9339], ["O", 0.8207, 0.516, 0.7646], ["O", 0.3637, 0.8517, 0.8457], ["Dy", 0.6161, 0.6805, 0.9341], ["O", 0.1407, 0.3141, 0.9609], ["O", 0.8935, 0.6147, 0.8392], ["O", 0.1138, 0.8073, 0.9014], ["O", 0.5233, 0.4184, 0.834], ["Dy", 0.5826, 0.0234, 0.7553], ["O", 0.7936, 0.7396, 0.9047], ["Dy", 0.3363, 0.801, 0.7983], ["O", 0.0369, 0.345, 0.9085], ["O", 0.5012, 0.0004, 0.6549], ["O", 0.3339, 0.7469, 0.7479], ["Dy", 0.493, 0.2218, 0.801]]}, "structure_after_r2scan": {"lattice_angstrom": [[9.567, 5.524, 0.0], [-9.567, 5.524, 0.0], [0.0, 0.0, 45.754]], "sites_fractional": [["Ga", 0.0009, 0.5027, 0.6146], ["Ga", 0.1719, 0.8368, 0.6141], ["Ga", 0.0027, 0.9999, 0.6152], ["Ga", 0.1718, 0.337, 0.6143], ["Ga", 0.3335, 0.6691, 0.6104], ["Ga", 0.3392, 0.17, 0.6143], ["Ga", 0.5054, 0.5059, 0.6135], ["Ga", 0.6738, 0.8405, 0.6124], ["Ga", 0.5036, 0.0034, 0.6143], ["Ga", 0.6699, 0.3354, 0.6136], ["Ga", 0.8366, 0.6679, 0.6126], ["Ga", 0.8405, 0.1709, 0.6151], ["N", 0.1651, 0.668, 0.5989], ["N", 0.3378, 0.0035, 0.5996], ["N", 0.1701, 0.1692, 0.6008], ["N", 0.3367, 0.5013, 0.5992], ["N", 0.5036, 0.837, 0.5993], ["N", 0.5044, 0.3383, 0.5999], ["N", 0.6713, 0.6711, 0.5992], ["N", 0.8418, 0.0067, 0.5993], ["N", 0.6718, 0.1694, 0.6002], ["N", 0.8351, 0.501, 0.5992], ["N", 0.0037, 0.8351, 0.5998], ["N", 0.0062, 0.3384, 0.6004], ["Ga", 0.1653, 0.6667, 0.5565], ["Ga", 0.334, 0.0004, 0.5569], ["Ga", 0.1669, 0.1668, 0.5574], ["Ga", 0.3335, 0.4993, 0.5564], ["Ga", 0.501, 0.8346, 0.5565], ["Ga", 0.5006, 0.3339, 0.557], ["Ga", 0.6673, 0.6672, 0.5565], ["Ga", 0.8354, 0.0017, 0.5569], ["Ga", 0.6675, 0.1669, 0.5572], ["Ga", 0.8336, 0.5, 0.5567], ["Ga", 0.0007, 0.834, 0.557], ["Ga", 0.0008, 0.334, 0.5573], ["N", 0.0, 0.5, 0.5425], ["N", 0.1667, 0.8333, 0.5425], ["N", 0.0, 0.0, 0.5425], ["N", 0.1667, 0.3333, 0.5425], ["N", 0.3333, 0.6667, 0.5425], ["N", 0.3333, 0.1667, 0.5425], ["N", 0.5, 0.5, 0.5425], ["N", 0.6667, 0.8333, 0.5425], ["N", 0.5, 0.0, 0.5425], ["N", 0.6667, 0.3333, 0.5425], ["N", 0.8333, 0.6667, 0.5425], ["N", 0.8333, 0.1667, 0.5425], ["Ga", 0.0, 0.5, 0.4997], ["Ga", 0.1667, 0.8333, 0.4997], ["Ga", 0.0, 0.0, 0.4997], ["Ga", 0.1667, 0.3333, 0.4997], ["Ga", 0.3333, 0.6667, 0.4997], ["Ga", 0.3333, 0.1667, 0.4997], ["Ga", 0.5, 0.5, 0.4997], ["Ga", 0.6667, 0.8333, 0.4997], ["Ga", 0.5, 0.0, 0.4997], ["Ga", 0.6667, 0.3333, 0.4997], ["Ga", 0.8333, 0.6667, 0.4997], ["Ga", 0.8333, 0.1667, 0.4997], ["N", 0.1667, 0.6667, 0.4857], ["N", 0.3333, 1.0, 0.4857], ["N", 0.1667, 0.1667, 0.4857], ["N", 0.3333, 0.5, 0.4857], ["N", 0.5, 0.8333, 0.4857], ["N", 0.5, 0.3333, 0.4857], ["N", 0.6667, 0.6667, 0.4857], ["N", 0.8333, 1.0, 0.4857], ["N", 0.6667, 0.1667, 0.4857], ["N", 0.8333, 0.5, 0.4857], ["N", 0.0, 0.8333, 0.4857], ["N", 1.0, 0.3333, 0.4857], ["Ga", 0.1667, 0.6667, 0.4429], ["Ga", 0.3333, 1.0, 0.4429], ["Ga", 0.1667, 0.1667, 0.4429], ["Ga", 0.3333, 0.5, 0.4429], ["Ga", 0.5, 0.8333, 0.4429], ["Ga", 0.5, 0.3333, 0.4429], ["Ga", 0.6667, 0.6667, 0.4429], ["Ga", 0.8333, 1.0, 0.4429], ["Ga", 0.6667, 0.1667, 0.4429], ["Ga", 0.8333, 0.5, 0.4429], ["Ga", 0.0, 0.8333, 0.4429], ["Ga", 1.0, 0.3333, 0.4429], ["N", 0.0, 0.5, 0.429], ["N", 0.1667, 0.8333, 0.429], ["N", 0.0, 0.0, 0.429], ["N", 0.1667, 0.3333, 0.429], ["N", 0.3333, 0.6667, 0.429], ["N", 0.3333, 0.1667, 0.429], ["N", 0.5, 0.5, 0.429], ["N", 0.6667, 0.8333, 0.429], ["N", 0.5, 0.0, 0.429], ["N", 0.6667, 0.3333, 0.429], ["N", 0.8333, 0.6667, 0.429], ["N", 0.8333, 0.1667, 0.429], ["Ga", 0.0, 0.5, 0.3862], ["Ga", 0.1667, 0.8333, 0.3862], ["Ga", 0.0, 0.0, 0.3862], ["Ga", 0.1667, 0.3333, 0.3862], ["Ga", 0.3333, 0.6667, 0.3862], ["Ga", 0.3333, 0.1667, 0.3862], ["Ga", 0.5, 0.5, 0.3862], ["Ga", 0.6667, 0.8333, 0.3862], ["Ga", 0.5, 0.0, 0.3862], ["Ga", 0.6667, 0.3333, 0.3862], ["Ga", 0.8333, 0.6667, 0.3862], ["Ga", 0.8333, 0.1667, 0.3862], ["N", 0.1667, 0.6667, 0.3722], ["N", 0.3333, 1.0, 0.3722], ["N", 0.1667, 0.1667, 0.3722], ["N", 0.3333, 0.5, 0.3722], ["N", 0.5, 0.8333, 0.3722], ["N", 0.5, 0.3333, 0.3722], ["N", 0.6667, 0.6667, 0.3722], ["N", 0.8333, 1.0, 0.3722], ["N", 0.6667, 0.1667, 0.3722], ["N", 0.8333, 0.5, 0.3722], ["N", 0.0, 0.8333, 0.3722], ["N", 1.0, 0.3333, 0.3722], ["H", 0.3333, 1.0, 0.3499], ["H", 0.1667, 0.1667, 0.3499], ["H", 0.3333, 0.5, 0.3499], ["H", 0.5, 0.8333, 0.3499], ["H", 0.6667, 0.6667, 0.3499], ["H", 0.6667, 0.1667, 0.3499], ["H", 0.8333, 0.5, 0.3499], ["H", 0.0, 0.8333, 0.3499], ["H", 1.0, 0.3333, 0.3499], ["Ga", 0.9997, 0.506, 0.9994], ["Ga", 0.1619, 0.8315, 0.999], ["Ga", 0.9984, 0.9931, 0.9974], ["Ga", 0.1637, 0.332, 0.0008], ["Ga", 0.3336, 0.6653, 0.9987], ["Ga", 0.3261, 0.1611, 0.9999], ["Ga", 0.4931, 0.4933, 0.9975], ["Ga", 0.6644, 0.8323, 0.0011], ["Ga", 0.4941, 0.9943, 0.9998], ["Ga", 0.6685, 0.3294, 0.9995], ["Ga", 0.8198, 0.6599, 0.0002], ["Ga", 0.8327, 0.1661, 0.0006], ["N", 0.1678, 0.6679, 0.0133], ["N", 0.3288, 0.9965, 0.0138], ["N", 0.1607, 0.1622, 0.0137], ["N", 0.3318, 0.4982, 0.0135], ["N", 0.4973, 0.8305, 0.0144], ["N", 0.4988, 0.3296, 0.0123], ["N", 0.6556, 0.6612, 0.0142], ["N", 0.8354, 0.9995, 0.0132], ["N", 0.6635, 0.1615, 0.0137], ["N", 0.8299, 0.4981, 0.0139], ["N", 0.9928, 0.8268, 0.0131], ["N", 0.9968, 0.3363, 0.0136], ["Ga", 0.1673, 0.6671, 0.0562], ["Ga", 0.3328, 0.9994, 0.0565], ["Ga", 0.1655, 0.1656, 0.0564], ["Ga", 0.334, 0.5005, 0.0562], ["Ga", 0.4993, 0.8328, 0.0567], ["Ga", 0.5, 0.3334, 0.0559], ["Ga", 0.6646, 0.6655, 0.0566], ["Ga", 0.8345, 0.0001, 0.0563], ["Ga", 0.666, 0.1658, 0.0566], ["Ga", 0.8331, 0.4998, 0.0566], ["Ga", 0.9992, 0.8328, 0.0561], ["Ga", 0.9996, 0.3342, 0.0565], ["N", 0.0, 0.5, 0.0708], ["N", 0.1667, 0.8333, 0.0708], ["N", 0.0, 0.0, 0.0708], ["N", 0.1667, 0.3333, 0.0708], ["N", 0.3333, 0.6667, 0.0708], ["N", 0.3333, 0.1667, 0.0708], ["N", 0.5, 0.5, 0.0708], ["N", 0.6667, 0.8333, 0.0708], ["N", 0.5, 0.0, 0.0708], ["N", 0.6667, 0.3333, 0.0708], ["N", 0.8333, 0.6667, 0.0708], ["N", 0.8333, 0.1667, 0.0708], ["Ga", 0.0, 0.5, 0.1135], ["Ga", 0.1667, 0.8333, 0.1135], ["Ga", 0.0, 0.0, 0.1135], ["Ga", 0.1667, 0.3333, 0.1135], ["Ga", 0.3333, 0.6667, 0.1135], ["Ga", 0.3333, 0.1667, 0.1135], ["Ga", 0.5, 0.5, 0.1135], ["Ga", 0.6667, 0.8333, 0.1135], ["Ga", 0.5, 0.0, 0.1135], ["Ga", 0.6667, 0.3333, 0.1135], ["Ga", 0.8333, 0.6667, 0.1135], ["Ga", 0.8333, 0.1667, 0.1135], ["N", 0.1667, 0.6667, 0.1275], ["N", 0.3333, 1.0, 0.1275], ["N", 0.1667, 0.1667, 0.1275], ["N", 0.3333, 0.5, 0.1275], ["N", 0.5, 0.8333, 0.1275], ["N", 0.5, 0.3333, 0.1275], ["N", 0.6667, 0.6667, 0.1275], ["N", 0.8333, 1.0, 0.1275], ["N", 0.6667, 0.1667, 0.1275], ["N", 0.8333, 0.5, 0.1275], ["N", 0.0, 0.8333, 0.1275], ["N", 1.0, 0.3333, 0.1275], ["Ga", 0.1667, 0.6667, 0.1703], ["Ga", 0.3333, 1.0, 0.1703], ["Ga", 0.1667, 0.1667, 0.1703], ["Ga", 0.3333, 0.5, 0.1703], ["Ga", 0.5, 0.8333, 0.1703], ["Ga", 0.5, 0.3333, 0.1703], ["Ga", 0.6667, 0.6667, 0.1703], ["Ga", 0.8333, 1.0, 0.1703], ["Ga", 0.6667, 0.1667, 0.1703], ["Ga", 0.8333, 0.5, 0.1703], ["Ga", 0.0, 0.8333, 0.1703], ["Ga", 1.0, 0.3333, 0.1703], ["N", 0.0, 0.5, 0.1843], ["N", 0.1667, 0.8333, 0.1843], ["N", 0.0, 0.0, 0.1843], ["N", 0.1667, 0.3333, 0.1843], ["N", 0.3333, 0.6667, 0.1843], ["N", 0.3333, 0.1667, 0.1843], ["N", 0.5, 0.5, 0.1843], ["N", 0.6667, 0.8333, 0.1843], ["N", 0.5, 0.0, 0.1843], ["N", 0.6667, 0.3333, 0.1843], ["N", 0.8333, 0.6667, 0.1843], ["N", 0.8333, 0.1667, 0.1843], ["Ga", 0.0, 0.5, 0.2271], ["Ga", 0.1667, 0.8333, 0.2271], ["Ga", 0.0, 0.0, 0.2271], ["Ga", 0.1667, 0.3333, 0.2271], ["Ga", 0.3333, 0.6667, 0.2271], ["Ga", 0.3333, 0.1667, 0.2271], ["Ga", 0.5, 0.5, 0.2271], ["Ga", 0.6667, 0.8333, 0.2271], ["Ga", 0.5, 0.0, 0.2271], ["Ga", 0.6667, 0.3333, 0.2271], ["Ga", 0.8333, 0.6667, 0.2271], ["Ga", 0.8333, 0.1667, 0.2271], ["N", 0.1667, 0.6667, 0.241], ["N", 0.3333, 1.0, 0.241], ["N", 0.1667, 0.1667, 0.241], ["N", 0.3333, 0.5, 0.241], ["N", 0.5, 0.8333, 0.241], ["N", 0.5, 0.3333, 0.241], ["N", 0.6667, 0.6667, 0.241], ["N", 0.8333, 1.0, 0.241], ["N", 0.6667, 0.1667, 0.241], ["N", 0.8333, 0.5, 0.241], ["N", 0.0, 0.8333, 0.241], ["N", 1.0, 0.3333, 0.241], ["H", 0.3333, 1.0, 0.2633], ["H", 0.1667, 0.1667, 0.2633], ["H", 0.3333, 0.5, 0.2633], ["H", 0.5, 0.8333, 0.2633], ["H", 0.6667, 0.6667, 0.2633], ["H", 0.6667, 0.1667, 0.2633], ["H", 0.8333, 0.5, 0.2633], ["H", 0.0, 0.8333, 0.2633], ["H", 1.0, 0.3333, 0.2633], ["O", 0.6983, 0.6889, 0.7733], ["Dy", 0.9283, 0.7013, 0.7935], ["O", 0.5109, 0.0159, 0.7108], ["Dy", 0.0086, 0.342, 0.6859], ["O", 0.8279, 0.0998, 0.773], ["Dy", 0.507, 0.1901, 0.686], ["O", 0.3508, 0.5142, 0.772], ["O", 0.7281, 0.8859, 0.7181], ["O", 0.8372, 0.1688, 0.959], ["O", 0.1678, 0.1829, 0.8983], ["O", 0.9722, 0.9192, 0.7877], ["O", 0.1662, 0.8002, 0.714], ["Dy", 0.927, 0.0583, 0.7356], ["O", 0.6436, 0.7693, 0.8387], ["O", 0.1837, 0.837, 0.6543], ["O", 0.4047, 0.0156, 0.7795], ["Dy", 0.0635, 0.62, 0.8705], ["Dy", 0.6878, 0.011, 0.6818], ["O", 0.3957, 0.0445, 0.9112], ["O", 0.3413, 0.1722, 0.7165], ["O", 0.3351, 0.665, 0.958], ["Zr", 0.1416, 0.6303, 0.739], ["O", 0.0629, 0.4686, 0.7688], ["O", 0.1204, 0.2571, 0.7167], ["O", 0.0211, 0.9899, 0.6555], ["Dy", 0.5221, 0.5825, 0.8046], ["O", 0.0113, 0.9877, 0.9561], ["O", 0.5344, 0.3201, 0.8899], ["Dy", 0.0071, 0.2433, 0.8669], ["O", 0.4757, 0.471, 0.9559], ["O", 0.833, 0.1816, 0.7154], ["O", 0.522, 0.4028, 0.771], ["O", 0.6711, 0.3419, 0.6546], ["Zr", 0.6788, 0.5183, 0.7424], ["Dy", 0.3404, 0.8256, 0.6828], ["Zr", 0.3501, 0.5409, 0.6767], ["O", 0.4867, 0.9736, 0.9598], ["O", 0.5903, 0.8282, 0.9015], ["Dy", 0.509, 0.7101, 0.7414], ["O", 0.0604, 0.9783, 0.7165], ["Dy", 0.6752, 0.7051, 0.6815], ["Dy", 0.3063, 0.8189, 0.9314], ["O", 0.3231, 0.1277, 0.8406], ["O", 0.6709, 0.842, 0.9607], ["O", 0.8408, 0.0837, 0.8994], ["O", 0.9734, 0.4887, 0.6551], ["Dy", 0.8534, 0.3369, 0.7512], ["O", 0.2565, 0.6563, 0.897], ["Dy", 0.6595, 0.9933, 0.9352], ["Dy", 0.3624, 0.3314, 0.8674], ["Dy", 0.1644, 0.4424, 0.807], ["O", 0.6734, 0.3691, 0.7135], ["O", 0.6801, 0.3175, 0.9584], ["Dy", 0.7124, 0.4437, 0.8588], ["O", 0.6572, 0.2345, 0.7722], ["O", 0.8335, 0.6589, 0.6539], ["O", 0.9225, 0.0345, 0.8404], ["Dy", 0.4997, 0.291, 0.9369], ["O", 0.0367, 0.4328, 0.8451], ["O", 0.5604, 0.85, 0.7832], ["O", 0.1519, 0.8327, 0.9583], ["O", 0.5081, 0.5354, 0.654], ["Dy", 0.4335, 0.7115, 0.8666], ["O", 0.7744, 0.6435, 0.9611], ["O", 0.8765, 0.5057, 0.8983], ["O", 0.1846, 0.2897, 0.835], ["O", 0.7012, 0.8633, 0.6518], ["O", 0.3533, 0.1801, 0.6543], ["Dy", 0.019, 0.8212, 0.6828], ["O", 0.855, 0.1784, 0.6553], ["Dy", 0.4579, 0.0789, 0.8651], ["O", 0.4194, 0.5223, 0.8934], ["O", 0.2433, 0.1631, 0.7766], ["Dy", 0.2236, 0.9814, 0.7475], ["Dy", 0.131, 0.0836, 0.8175], ["O", 0.9926, 0.5337, 0.9589], ["Dy", 0.2625, 0.4921, 0.9274], ["O", 0.1374, 0.7641, 0.7772], ["Dy", 0.9417, 0.6883, 0.9319], ["Dy", 0.7854, 0.882, 0.8753], ["Dy", 0.8726, 0.3634, 0.9328], ["Dy", 0.7764, 0.9186, 0.8011], ["O", 0.6321, 0.241, 0.8397], ["O", 0.2198, 0.5483, 0.7073], ["O", 0.3162, 0.1525, 0.9597], ["Dy", 0.3229, 0.3376, 0.7448], ["O", 0.3106, 0.6563, 0.6503], ["O", 0.9563, 0.4843, 0.7125], ["O", 0.4878, 0.7408, 0.693], ["O", 0.3435, 0.62, 0.8238], ["O", 0.8144, 0.6494, 0.708], ["Zr", 0.8191, 0.4906, 0.6803], ["Dy", 0.1826, 0.1567, 0.6816], ["Dy", 0.1871, 0.0146, 0.9244], ["O", 0.1882, 0.3489, 0.6569], ["O", 0.5045, 0.5272, 0.7172], ["Dy", 0.0114, 0.1627, 0.935], ["O", 0.8403, 0.5304, 0.7637], ["O", 0.3931, 0.875, 0.8462], ["Dy", 0.6219, 0.6673, 0.9323], ["O", 0.1546, 0.3336, 0.9612], ["O", 0.9106, 0.6282, 0.8381], ["O", 0.1166, 0.8096, 0.9008], ["O", 0.5339, 0.4355, 0.8339], ["Dy", 0.592, 0.0335, 0.7554], ["O", 0.7999, 0.733, 0.9031], ["Dy", 0.3502, 0.8121, 0.7987], ["O", 0.0469, 0.3596, 0.9088], ["O", 0.5073, 0.0056, 0.6551], ["O", 0.3452, 0.7595, 0.7479], ["Dy", 0.4994, 0.2328, 0.7999]]}, "definitions": "The barrier for holes is the channel's valence edge less the insulator's, and that for electrons is the insulator's conduction edge less the channel's. By our own rule, the glass's valence edge passes over one filled level for every 20 anions, which in oxides usually puts it 0.2 to 0.7 eV under the highest, and with nitrogen can put it further. Its conduction edge passes over up to as many empty levels that are spread over fewer than ten atoms.", "run_times": ["r²SCAN and HSE06 on the channel's crystal in our DFT code (4 atoms): 11 s on 16 vCPUs (Intel Xeon).", "melt, quench and vibrations of the glass with PET-MAD, 6 runs (97 atoms): 783 to 2,592 s each on 4 vCPUs (AMD EPYC, Intel Xeon).", "r²SCAN relaxation of the glass in our DFT code, 6 runs (97 atoms): 137 to 662 s each on 16 vCPUs (AMD EPYC, Intel Xeon).", "levels of the glass in our DFT code, once with HSE06 and twice with dielectric-dependent PBE0, 6 runs (97 atoms): 318 to 1,573 s each on 16 vCPUs (Intel Xeon).", "melt and quench of the insulator on the channel with PET-MAD, 10 runs (279 atoms): 537 to 4,235 s each on 16 vCPUs (AMD EPYC, Intel Xeon).", "r²SCAN relaxation of the stack in our DFT code, 10 runs (369 atoms): 429 to 1,408 s each on 16 vCPUs (Intel Xeon)."]}